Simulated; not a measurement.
{"formula": "La2Co2In2C", "space_group": "C2/m", "property": "orbital make-up of the electronic states", "method": {"name": "r²SCAN, with Löwdin's projections of the states", "program": "our DFT code", "known_error": "In our tests on 61 crystals, our DFT code and VASP agreed within 0.05 eV on a centre and 1 point on a share nine times in ten, but another choice of orbitals often changes a share by 10 to 60% of itself, and typically moves a centre by 0.1 eV, or by 0.3 for an early metal's d and 0.7 for a metal's p."}, "notes": ["Our DFT code projects the states on free atoms' orbitals, made orthogonal by Löwdin's method, and our own script averages over energy, so counts and shares are approximate.", "A shell's centre is the mean energy of the middle 80% of its filled states, over all its element's atoms, and its marks are the means around their 10% and 90% points. Its count includes its share of the bonds, so a formally empty shell has one too.", "Energies are from the Fermi level, and states are counted down to −12 eV, or −17 for La 5d, In 5s, In 5p and C 2p. A shell may have gaps between its marks, so its centre is a mean and needn't be a level. Weight in a distant band can pull a mark far out, and the centre too.", "Densities of states are of both spins, and are converged to about 5%, except beside narrow peaks and in dips. Those at the Fermi level are averaged over about 0.1 eV, so beside a steep edge they take in its tail.", "The rest of the states lies in shells that aren't named, such as most elements' outer s, or in no orbital, as between the atoms. Most metals' empty p shells aren't projected on, so their neighbours' counts and shares take in part of that weight.", "The d shell of La is wide enough to take in part of the neighbours' states, so its weight in the filled states and at the Fermi level can be too high.", "The f shell of La is empty in the free atom, so its count is mixed in from other states, and its weight in the filled states and at the Fermi level depends much on the projection.", "These states are calculated without spin–orbit coupling, which would split In 5p.", "The remaining notes are on the crystal's structure and ground state.", "r²SCAN puts the magnetic metals Cr, Fe and Co too low in energy beside many of their compounds, so one that has been made can seem unstable, most of all where that element is among its competing phases."], "caution": "The crystal's structure or ground state is in some doubt; see the notes after the results.", "structure": {"cell": {"a": 11, "b": 4.379, "c": 7.418, "beta": 124.93}, "sites": [["La", "4i", 0.4375, 0, 0.1696], ["Co", "4i", 0.1801, 0, 0.2286], ["In", "4i", 0.1789, 0, 0.5894], ["C", "2a", 0, 0, 0]], "relaxed_in": "r²SCAN", "starting_structure": "a calculated one from the Alexandria database"}, "values": {"filled_shells": {"La 5d": {"electrons_per_atom": 2.1, "centre_eV": -2.18, "lower_mark_eV": null, "upper_mark_eV": -0.3}, "La 4f": {"electrons_per_atom": 0.2, "centre_eV": -1.56, "lower_mark_eV": -4.6, "upper_mark_eV": -0.2}, "Co 3d": {"electrons_per_atom": 7.8, "centre_eV": -1.74, "lower_mark_eV": -4.0, "upper_mark_eV": -0.6}, "In 5s": {"electrons_per_atom": 1.2, "centre_eV": -5.57, "lower_mark_eV": -7.2, "upper_mark_eV": -2.6}, "In 5p": {"electrons_per_atom": 2.2, "centre_eV": -2.02, "lower_mark_eV": -5.4, "upper_mark_eV": -0.4}, "C 2p": {"electrons_per_atom": 3.1, "centre_eV": -3.8, "lower_mark_eV": -4.9, "upper_mark_eV": -1.3}}, "states_at_the_fermi_level_per_eV_per_atom": 0.65, "mean_states_per_eV_per_atom_in_ranges_from_the_fermi_level": {"−1.5 to 0 eV": 1.11, "−0.3 to 0 eV": 0.72, "0 to 0.3 eV": 0.65, "0 to 1.5 eV": 0.59}, "shares_at_the_fermi_level_percent": {"Co 3d": 36, "La 5d": 25, "In 5p": 22, "C 2p": 6, "La 4f": 3, "In 5s": 1, "the rest": 7}, "states_at_the_fermi_level_per_eV_per_atom_of_its_element": {"La 5d": 0.56, "La 4f": 0.074, "Co 3d": 0.81, "In 5s": 0.032, "In 5p": 0.5, "C 2p": 0.27}}, "ground_state": {"method": "r²SCAN", "program": "our DFT code", "energy_above_hull_meV_per_atom": 112, "magnetic_order": "antiferromagnetic"}, "notes_on_the_results": {"notes": ["Part of La 5d lies far down, among the s bands, which pull its lower mark down to −6.8 eV, so that isn't given as a value.", "Within 1.5 eV of the Fermi level the density of states, per eV and atom and averaged over about 0.1 eV, is highest (1.97) at the lower end of that range. Within 1.5 eV of the Fermi level it is lowest (0.36) at +0.75 eV.", "The remaining notes are on the crystal's structure and ground state.", "DFT often gives a metal weak moments that the real one lacks, so this one's may not be real."]}, "run_times": {"this_property": ["Our DFT code, r²SCAN single point with density of states (14 atoms, 324 k-points, 1,536-point k-mesh for the density of states, spin-polarised): 4.0 min on 16 vCPUs (AMD EPYC)."]}}